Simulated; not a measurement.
{"formula": "BaTi(BO3)2", "space_group": "R-3", "property": "Seebeck coefficient against doping and temperature", "of": {"carriers": "electrons"}, "method": {"name": "Boltzmann equation at a constant relaxation time, on HSE06's bands with spin–orbit coupling, as our own script fitted them to its levels and r²SCAN's", "program": "The DFT code and BoltzTraP2 26.3.1"}, "notes": ["BoltzTraP2 interpolated the bands from 78 k-points that symmetry leaves distinct, and misses further points near the edges by about 1 meV.", "Each mass is that of one parabolic band with as many electrons and the same conductivity or Seebeck coefficient.", "While one sign of carrier conducts, the coefficient depends on how the relaxation time changes with energy, and not on its length. The second set of values has scattering in proportion to the density of states, which in doped crystals missed measurements by more, nearly always falling short, and sometimes had the wrong sign.", "Doping only moves the Fermi level in the static crystal's bands, which is crude at 10²¹ per cm³. Phonon drag and polarons are left out, and whether the crystal can be so doped or so heated isn't calculated.", "The remaining notes are on the crystal's structure and ground state.", "The gap in r²SCAN is typically 20 to 30% too narrow, by our tests."], "caution": "Some of these results are doubtful; see the notes after them.", "structure": {"cell": {"a": 5.039, "c": 16.418}, "sites": [["Ba", "3a", 0, 0, 0], ["Ti", "3b", 0, 0, 0.5], ["B", "6c", 0, 0, 0.2339], ["O", "18f", 0.0239, 0.4671, 0.9035]], "relaxed_in": "r²SCAN", "starting_structure": "a measured one from the Crystallography Open Database"}, "values": {"net_doping_per_cm3": [1e+18, 1e+19, 1e+20, 1e+21], "seebeck_coefficient_microvolt_per_K": {"300 K": [-656, -457, -259, -74], "600 K": [-722, -524, -326, -138], "900 K": [-777, -579, -381, -193]}, "seebeck_coefficient_with_scattering_by_density_of_states_microvolt_per_K": {"300 K": [-640, -442, -244, -54], "600 K": [-692, -494, -295, -95], "900 K": [-729, -530, -332, -134]}, "seebeck_coefficient_by_axis_microvolt_per_K": {"a": {"300 K": [-656, -457, -259, -74], "600 K": [-722, -523, -326, -138], "900 K": [-776, -578, -380, -192]}, "c": {"300 K": [-652, -455, -264, -134], "600 K": [-843, -646, -452, -285], "900 K": [-944, -746, -548, -354]}}, "conductivity_over_relaxation_time_1e18_per_ohm_m_s": {"300 K": [0.012, 0.12, 1.2, 10], "600 K": [0.0097, 0.097, 0.96, 8.3], "900 K": [0.0076, 0.076, 0.75, 6.6]}, "conductivity_over_relaxation_time_by_axis_1e18_per_ohm_m_s": {"a": {"300 K": [0.018, 0.18, 1.7, 15], "600 K": [0.015, 0.15, 1.4, 12], "900 K": [0.011, 0.11, 1.1, 9.9]}, "c": {"300 K": [7.5e-05, 0.00075, 0.0072, 0.072], "600 K": [9.4e-05, 0.00095, 0.0096, 0.12], "900 K": [0.00015, 0.0015, 0.015, 0.17]}}, "fermi_level_above_the_conduction_band_bottom_eV": {"300 K": [-0.15, -0.08, -0.02, 0.08], "600 K": [-0.33, -0.21, -0.09, 0.06], "900 K": [-0.55, -0.37, -0.19, 0.01]}, "conductivity_mass_in_electron_masses": {"300 K": [2.4, 2.4, 2.4, 2.8], "600 K": [2.9, 2.9, 2.9, 3.4], "900 K": [3.7, 3.7, 3.8, 4.2]}, "seebeck_mass_in_electron_masses": {"300 K": [3.5, 3.5, 3.4, 2.5], "600 K": [2.9, 2.9, 2.9, 2.7], "900 K": [3.0, 3.0, 3.0, 3.0]}, "highest_power_factor_over_relaxation_time_1e10_W_per_m_K2_s": {"300 K": 9.4, "600 K": 17, "900 K": 25}, "doping_at_that_power_factor_per_cm3": {"300 K": 3e+20, "600 K": 6e+20, "900 K": 1e+21}, "seebeck_coefficient_at_that_power_factor_microvolt_per_K": {"300 K": -174, "600 K": -173, "900 K": -193}, "gap_of_these_bands_eV": 4.24}, "ground_state": {"method": "r²SCAN", "program": "dft", "energy_above_hull_meV_per_atom": 0, "magnetic_order": "none"}, "notes_on_the_results": {"notes": ["The bands are r²SCAN's, corrected by a fit to HSE06's own levels at 56 k-points. Near the edges the fit misses a point that is left out of it by about 2 meV, on average.", "The bands have a gap of 4.24 eV, against a gap of 2.91 eV in r²SCAN with spin–orbit coupling.", "Within 0.3 eV of their bottom, the conduction bands have minima at Γ (one valley) and at Γ (one valley, shared by 2 bands, 0.28 eV higher).", "The values without an axis are for grains of all orientations side by side. It can conduct under 5% as well along c as it does at best, so the coefficient there is of little use.", "The highest power factor is sought among the dopings of 10¹⁷ to 10²¹ per cm³ that give the coefficient the carriers' own sign, and leave the Fermi level within 0.5 eV of the gap. At 900 K it is still rising at one of those limits."], "on_the_method": {"known_error": "In our only tests with gaps over 1 eV in r²SCAN, on three oxides and TiCoSb, whose gaps reach 2.2 eV, it fell short of all 14 measured coefficients, typically by a third."}}, "run_times": {"this_property": ["r²SCAN+SOC single point with band energies, 3 runs (10 atoms, 81 k-points): from 6 s (bands at 10 k-points) to 13 s (bands at 70 k-points) on 16 vCPUs (AMD EPYC), summing to 29 s.", "r²SCAN+SOC single point with band energies (10 atoms, 81 k-points, bands at 5 k-points): 16 s on 4 vCPUs (AMD EPYC).", "Gaussian-process model of a hybrid's correction to the bands, 3 runs: 1 s each on 4 vCPUs (Intel Xeon), summing to 3 s.", "HSE06+SOC single point with band energies, 2 runs (10 atoms, 50 k-points, light settings): 56 s (bands at 20 k-points) and 86 s (bands at 26 k-points) on 16 vCPUs (AMD EPYC).", "BoltzTraP2, band interpolation and Boltzmann transport (10 atoms, 9 bands, 78 irreducible k-points): 6 s on 4 vCPUs (Intel Xeon).", "BoltzTraP2, band interpolation and search for valleys (10 atoms, 9 bands, 78 irreducible k-points): 2 s on 4 vCPUs (Intel Xeon).", "Together these used 47 vCPU-minutes."]}}